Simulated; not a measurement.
{"formula": "InGaAsP", "space_group": "R3m", "property": "Pockels effect", "method": {"name": "r²SCAN perturbation theory for χ⁽²⁾, the Raman tensors and the Born charges, and r²SCAN+rVV10 finite displacements for the vibrations at Γ, in a clamped cell at 0 K and at low optical frequency", "program": "The DFT code, with our own scripts for combining those by Veithen, Gonze and Ghosez's formula", "known_error": "The error of these figures isn't known, since our tests against measurement counted no such run."}, "caution": "Some of these results are doubtful; see the notes after them.", "structure": {"cell": {"a": 4.065, "c": 20.116}, "sites": [["In", "3a", 0, 0, 0], ["Ga", "3a", 0, 0, 0.4948], ["As", "3a", 0, 0, 0.6158], ["P", "3a", 0, 0, 0.1266]], "relaxed_in": "r²SCAN+rVV10", "starting_structure": "a calculated one from the Alexandria database"}, "values": {"largest_r_pm_per_V": null, "largest_n3r_pm_per_V": null, "largest_n3r_over_the_permittivity_along_the_field_pm_per_V": null}, "ground_state": {"method": "r²SCAN+rVV10", "program": "dft", "energy_above_hull_meV_per_atom": 88, "magnetic_order": "none"}, "notes_on_the_results": {"notes": ["This run failed a check, so its figures are only in these notes, as calculated, and aren't given as values. In r²SCAN+rVV10 the least direct gap is only 0.35 eV, under our limit of 0.7 eV, below which a response of third order depends strongly on the gap, and may not be converged.", "The electrons' response keeps r²SCAN's own gap, which is about 0.4 eV on its k-mesh, though a mesh can miss the band edges. The cell is clamped, as above its acoustic resonances, so the part that a piezoelectric strain adds is left out.", "r in pm/V, with its electrons' and its ions' parts in brackets, and x along a and z along c: r₃₃ = −7.21 (−8.26, +1.06), r₁₃ = −2.57 (−1.67, −0.90), r₅₁ = −2.33 (−1.71, −0.62), r₂₂ = −1.50 (−0.23, −1.27), and symmetry gives the rest.", "The largest coefficient for any polarisation of the light and direction of the field is 7.21 pm/V, for light polarised along c and a field along c. The clamped permittivity along that field is 13.4.", "Of that coefficient, taken as positive, the electrons give +8.26 pm/V and the ions −1.06. The ions' largest parts come from the vibrations at 325 cm⁻¹ (−0.77 pm/V, with its kinetic energy 88% on P), 253 cm⁻¹ (−0.56 pm/V, with 58% on As and 40% on Ga) and 190 cm⁻¹ (+0.27 pm/V, with 53% on In, 32% on Ga and 15% on As).", "The electrons' refractive index n at low frequency is 3.365 for light polarised across c and 3.330 along it. A field E changes the refractive index n by −n³rE/2.", "The product n³r reaches 266 pm/V, for about the same light and field as r.", "The ratio of n³r to the clamped permittivity along the field reaches 19.8 pm/V, for about the same light and field as r.", "The remaining notes are on the crystal's structure and ground state.", "In r²SCAN+rVV10, a gap as narrow as this crystal's is often half the real one, or less."]}, "run_times": {"this_property": ["r²SCAN DFPT Raman tensors and χ⁽²⁾ with their ground state (4 atoms, 6×6×6 k-mesh, 15×15×15 k-mesh for the density and further k-points of its own for the field's response): 4.6 min on 16 vCPUs (AMD EPYC).", "r²SCAN+rVV10 finite-difference Γ-point phonons with their ground state (4 atoms, 500 k-points): 19 s on 16 vCPUs (AMD EPYC).", "r²SCAN DFPT permittivity and Born charges with their ground state (4 atoms, 500 k-points, further k-points of its own for the field's response): 92 s on 16 vCPUs (Intel Xeon).", "Together these used 1.7 vCPU-hours."]}}